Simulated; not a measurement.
{"formula": "Ge0.625Cu0.375Se", "space_group": "Pnma", "property": "random alloy", "of": {"alloy": "Ge1-xCuxSe", "x": 0.375}, "method": {"name": "r²SCAN+rVV10 on a special quasirandom cell of 64 atoms, at 0 K and without the entropy of mixing", "program": "The DFT code, and icet 4.0 for the arrangement", "known_error": "We have no test on such alloys, and in our tests on eight alloys of two metals, the mixing energy missed the measured or fitted one by 17 meV per atom on average, and by 48 in Cu–Au."}, "notes": ["The formation energy is relative to diamond Ge, fcc Cu and trigonal Se."], "caution": "Some of these results are doubtful; see the notes after them.", "structure": {"cell": {"a": 10.808, "b": 3.844, "c": 3.974}, "sites": [[{"Ge": 0.625, "Cu": 0.375}, "4c", 0.1419, 0.25, 0.1553], ["Se", "4c", 0.3764, 0.25, 1.2686]], "relaxed_in": "r²SCAN+rVV10", "starting_structure": "one between the relaxed GeSe and CuSe, both begun in the structure of GeSe, which is a measured one from the Crystallography Open Database"}, "values": {"mixing_energy_meV_per_atom": 46.2, "interaction_parameter_eV_per_shared_site": 0.394, "formation_energy_eV_per_atom": -0.142, "net_spin_moment_μB_per_atom": 0.0, "density_g_per_cm3": 5.96, "volume_Å3_per_atom": 20.64, "volume_above_vegards_law_percent": -4.7}, "ground_state": {"method": "r²SCAN+rVV10", "program": "dft", "energy_above_hull_meV_per_atom": 129}, "notes_on_the_results": {"notes": ["The cell didn't keep the structure that is given, since its atoms moved up to 1.9 Å from their sites, so its values are those of a distorted form.", "The cell has no gap in r²SCAN+rVV10, so HSE06 wasn't run.", "CuSe keeps this space group, but differs much from GeSe in its atoms' places or its cell's shape, and the mixing energy and Vegard's law are taken from that form.", "Among measured and predicted phases the hull is of Cu5Ge2Se7 (C2) and GeSe (R-3m), and lies 83 meV per atom below those end members.", "The mixing energy takes the end members on the cell's own k-points, and would be 46.1 meV per atom with them on their usual meshes. In our tests on small cells of metals, the k-points left errors of up to 4 meV per atom in the mixing energy.", "Neither end member was found to have moments, and the cell was started with parallel spins on Cu. Another cell, which was started without spin, gave a mixing energy of 46.5 meV per atom, at x = 0.375. No other start was tried, so a lower state may exist.", "The cell ended with next to no moment.", "Two Cu atoms in the cell lie only 2.54 Å apart, against 3.62 for the nearest two of Ge, so its values may be those of bonded pairs.", "The structure is the supercell's average, in GeSe's symmetry, and the atoms lie up to 1.94 Å from its sites. A learned potential took the relaxation's first steps, and DFT finished it.", "The GeSe on the hull lies 29 meV per atom below a measured form, which is in space group Pnma (COD 1528768)."]}, "run_times": {"this_property": ["r²SCAN+rVV10 single point (8 atoms, 50 k-points, spin-polarised): 8 s on 4 vCPUs (AMD EPYC 9R45).", "r²SCAN+rVV10 relaxation, 2 runs (8 atoms, 9 steps): 18 s (50 k-points) and 29 s (210 k-points) on 4 vCPUs.", "r²SCAN+rVV10 single point with band energies, 2 runs (8 atoms, 60 k-points): 6 s (bands at 11 k-points) and 15 s (bands at 84 k-points) on 4 vCPUs (Intel Xeon).", "The learned potential PET-MAD, first guess at the structure, which DFT may not use (8 atoms): 19 s on 4 vCPUs (AMD EPYC).", "r²SCAN+rVV10 single point, 10 runs (8 atoms): from 11 s (240 k-points, light settings) to 24 s (630 k-points) on 4 vCPUs (AMD EPYC), summing to 2.7 min.", "r²SCAN+rVV10 single point, 4 runs: from 21 s (8 atoms, 768 k-points) to 5.0 min (64 atoms, 96 k-points) on 16 vCPUs (AMD EPYC), summing to 10 min.", "r²SCAN+rVV10 relaxation, 6 runs: from 10 s (8 atoms, 280 k-points, 5 steps) to 7.4 min (64 atoms, 36 k-points, 7 steps) on 16 vCPUs (AMD EPYC), summing to 17 min.", "r²SCAN+rVV10 relaxation, 2 runs (8 atoms): 14 s (120 k-points, 4 steps) and 30 s (72 k-points, 13 steps) on 4 vCPUs (AMD EPYC).", "r²SCAN+rVV10 single point with band energies (8 atoms, 300 k-points, bands at 290 k-points): 10 s on 16 vCPUs (AMD EPYC).", "The learned potential PET-OMat, relaxations of the shaken end members, with the choice of their supercell (64 atoms): 83 s on 4 vCPUs (AMD EPYC).", "icet and the learned potential PET-OMat, search for a special quasirandom structure, and its relaxation to start DFT from (64 atoms): 4.0 min on 4 vCPUs (AMD EPYC).", "r²SCAN+rVV10 relaxation, unconverged, 9 runs (64 atoms, 36 k-points): from 7.1 min (6 steps) to 15 min (spin-polarised, 6 steps) on 16 vCPUs (AMD EPYC), summing to 1.7 h.", "Together these used 35 vCPU-hours.", "Its runs, timed or not, include those on its pure end members."]}}